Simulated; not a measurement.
{"formula": "LiGaCr4S8", "space_group": "F-43m", "property": "relaxed structure and formation energy", "method": {"name": "r²SCAN", "program": "dft", "known_error": "On compounds other than oxides and halides in our tests, it missed measured formation enthalpies by 0.06 eV per atom and volumes by 1.6% on average. Its competing phases and elements may have used any of our builds. Put on one zero, their energies agreed within 0.13 meV per atom in nine of ten, but about one magnetic run in fifty ended in another state."}, "notes": ["A learned potential took the relaxation's first steps, and DFT finished it. No distortion of lower symmetry was looked for, except any that an order of spins or orbitals brings, so the crystal may be unstable against one.", "The hull is built from a list of measured and predicted phases of these elements, in the same method. Most of those were relaxed by a learned potential and then loosely by DFT, which in a few left the potential's cell as it was.", "In our tests the cohesive energies of 22 transition metals missed by 0.4 eV per atom on average, and a compound carries its elements' errors in proportion.", "A label such as S1 counts that element's sites, in the structure's order.", "Our list of phases has no other structure of this formula, so none was compared.", "The relaxed crystal is itself among the listed phases, one from the Materials Project.", "Its gap is called direct or indirect in the zone of the magnetic cell, which is twice as large as the crystal's primitive cell and folds its bands.", "r²SCAN can choose the wrong magnetic order, or give one to a crystal that really has none."], "caution": "Some of these results are doubtful; see the notes after them.", "structure": {"cell": {"a": 10.023}, "sites": [["Li", "4a", 0, 0, 0], ["Ga", "4c", 0.25, 0.25, 0.25], ["Cr", "16e", 0.6287, 0.6287, 0.6287], ["S", "16e", 0.383, 0.383, 0.383], ["S", "16e", 0.8639, 0.8639, 0.8639]], "relaxed_in": "r²SCAN", "before_relaxation": {"source": "a calculated one from the Materials Project", "space_group": "F-43m", "cell": {"a": 10.089}, "sites": [["Li", "4a", 0, 0, 0], ["Ga", "4c", 0.25, 0.25, 0.25], ["Cr", "16e", 0.6291, 0.6291, 0.6291], ["S", "16e", 0.3848, 0.3848, 0.3848], ["S", "16e", 0.863, 0.863, 0.863]]}}, "values": {"formation_energy_eV_per_atom": -1.112, "energy_above_hull_meV_per_atom": 0, "cohesive_energy_eV_per_atom": 4.11, "band_gap_eV": 1.48, "gap_is_direct": false, "least_direct_gap_eV": 1.54, "density_g_per_cm3": 3.57, "volume_Å3_per_atom": 17.98, "magnetic_order": "antiferromagnetic", "kind_of_order_is_decided_in_this_method": true, "net_moment_μB_per_formula_unit": 0.0, "dimensions_of_bonding": 3, "is_polar": false, "nearest_neighbours_Å": {"Ga–S": 2.31, "Cr–S": 2.36, "Li–S": 2.36}, "neighbours": {"Li": "4 S at 2.36 Å [LiS₄ tetrahedron]", "Ga": "4 S at 2.31 Å [GaS₄ tetrahedron]", "Cr": "6 S (3 at 2.36 and 3 at 2.47 Å) [CrS₆ octahedron, angles 84 to 95°]", "S1": "1 Ga at 2.31 Å and 3 Cr at 2.47 Å", "S2": "3 Cr at 2.36 Å and 1 Li at 2.36 Å"}, "shortest_distances_of_other_pairs_Å": {"Cr–Cr": 3.44}, "lowest_mixture_of_other_formulas": [{"formula": "Cr2S3", "space_group": "R-3", "share_of_atoms": 0.714, "formation_energy_eV_per_atom": -1.044, "structure_is_from": "the Materials Project"}, {"formula": "LiGaS2", "space_group": "Pna2_1", "share_of_atoms": 0.286, "formation_energy_eV_per_atom": -1.193, "structure_is_from": "the Materials Project"}], "energy_above_that_mixture_meV_per_atom": -25}, "notes_on_the_results": {"notes": ["Through its 4 S, Li shares corners with 12 Cr. Through its 4 S, Ga shares corners with 12 Cr. Through its 6 S, Cr shares edges with 6 Cr, and corners with 3 Li and 3 Ga.", "The formation energy is relative to bcc Li, α-Ga, antiferromagnetic bcc Cr and orthorhombic S₈.", "Without a U, the gap in r²SCAN of a compound with moments on an open d shell can be several times too narrow."]}, "run_times": {"relaxation_and_ground_state": ["The learned potential PET-OMat, first guess at the structure, which DFT may not use (14 atoms): 8 s on 4 vCPUs (Intel Xeon).", "r²SCAN single point, 9 runs: from 8 s (14 atoms, 4×4×4 k-mesh, light settings) to 34 s (28 atoms, 32 k-points, spin-polarised, light settings) on 4 vCPUs (Intel Xeon), summing to 3.2 min.", "r²SCAN single point, 2 runs (28 atoms, spin-polarised): 4 s (32 k-points, light settings) and 26 s (108 k-points) on 16 vCPUs.", "r²SCAN relaxation (14 atoms, 4×4×4 k-mesh, spin-polarised, 6 steps): 51 s on 4 vCPUs (Intel Xeon).", "r²SCAN relaxation, 2 runs (28 atoms, 36 k-points, spin-polarised, 5 steps): 20 to 27 s each on 16 vCPUs (Intel Xeon).", "r²SCAN single point with band energies, 3 runs (28 atoms, 108 k-points, spin-polarised): from 31 s (bands at 11 k-points) to 59 s (bands at 30 k-points) on 16 vCPUs (Intel Xeon), summing to 2.2 min.", "Together these used 73 vCPU-minutes."]}}